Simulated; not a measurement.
{"formula": "BaPd2BiSb", "space_group": "P2_1/m", "property": "electric field gradients and quadrupole couplings", "method": {"name": "r²SCAN+rVV10", "program": "our DFT code", "known_error": "In our tests on 74 crystals, 83 quadrupole couplings of various elements lay typically 10% from the measured ones, and within 25% four times in five, though small ones can be far off."}, "notes": ["The gradients are for atoms at rest. Vzz is the tensor's principal value of largest size. A coupling is the size of eQVzz/h, for the isotope's tabulated quadrupole moment Q (Stone, IAEA, INDC(NDS)-0833, 2021, and for Bi arXiv:2503.19488). A site's number counts its element's sites in the structure's order. The gradients are calculated with harder PAW data than usual, which can change the gradients at elements other than Bi by about a tenth.", "Spin–orbit coupling is left out, which can move the gradients at and beside Bi and Sb. In our tests it moved some heavy elements' by next to nothing, and Bi's in Bi₂Se₃ by over half."], "caution": "Some of these results are doubtful; see the notes after them.", "structure": {"cell": {"a": 4.81, "b": 4.785, "c": 10.872, "beta": 90.76}, "sites": [["Ba", "2e", 0.2462, 0.25, 0.2386], ["Pd", "2e", 0.2515, 0.25, 0.6379], ["Pd", "2e", 0.7843, 0.25, 0.0008], ["Bi", "2e", 0.749, 0.25, 0.5004], ["Sb", "2e", 0.2708, 0.25, 0.8831]], "relaxed_in": "r²SCAN+rVV10", "starting_structure": "a calculated one, made by putting other elements into a structure from the Materials Project or the Crystallography Open Database and relaxing it with the learned potential PET-OMat"}, "values": {"sites": {"Ba": {"Vzz_1e21_V_per_m2": 2.67, "asymmetry": 0.02, "isotope": "137Ba", "quadrupole_coupling_size_MHz": 15.2, "highest_NQR_line_MHz": 7.61}, "Pd1": {"Vzz_1e21_V_per_m2": -3.07, "asymmetry": 0.03, "isotope": "105Pd", "quadrupole_coupling_size_MHz": 49.0, "highest_NQR_line_MHz": 14.7}, "Pd2": {"Vzz_1e21_V_per_m2": 1.9, "asymmetry": 0.59, "isotope": "105Pd", "quadrupole_coupling_size_MHz": 30.4, "highest_NQR_line_MHz": 8.6}, "Bi": {"Vzz_1e21_V_per_m2": -47.0, "asymmetry": 0.08, "Vzz_axis": "along c", "isotope": "209Bi", "quadrupole_coupling_size_MHz": 479, "highest_NQR_line_MHz": 79.8}, "Sb": {"Vzz_1e21_V_per_m2": 4.27, "asymmetry": 0.57, "isotope": "121Sb", "quadrupole_coupling_size_MHz": 56.1, "highest_NQR_line_MHz": 15.9}}}, "ground_state": {"method": "r²SCAN+rVV10", "program": "our DFT code", "energy_above_hull_meV_per_atom": 0, "magnetic_order": "none"}, "notes_on_the_results": {"notes": ["By Löwdin's projections, Bi's p orbital along the axis of Vzz holds 1.24 electrons, and the two across it 1.02 each on average. These counts move charge from anions to cations, so they compare only between sites with like neighbours, and to about 0.03 electron. In our tests such counts followed large changes of a gradient, but not always those of about 10%.", "The gradient at Pd1 and Pd2 is what is left of large parts that cancel. In our repeats of gradients over 0.3 × 10²¹ V/m² that passed our other checks, our DFT code's and VASP's sizes differed by over a quarter at 3 of 36 sites of Pd and 12 of 55 of Pt.", "At Ba, Pd1, Pd2 and Sb, a coarser mesh of k-points may change the gradient by up to a quarter, or by 0.04 × 10²¹ V/m² where it is small."]}, "run_times": {"this_property": ["Our DFT code, r²SCAN+rVV10 single point with electric field gradients, 2 runs (10 atoms, 800 eV cutoff): 85 s (770 k-points) and 2.2 min (1,584 k-points) on 16 vCPUs (AMD EPYC).", "Our DFT code, r²SCAN+rVV10 single point (10 atoms, 360 k-points): 22 s on 16 vCPUs (AMD EPYC).", "Together these used 64 vCPU-minutes."]}}